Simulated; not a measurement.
{"formula": "Pb2CrO4(TeO3)", "space_group": "P2_1/c", "property": "electric field gradients and quadrupole couplings", "method": {"name": "r²SCAN", "program": "dft", "known_error": "In our tests on 74 crystals, 83 quadrupole couplings of various elements lay typically 10% from the measured ones, and within 25% four times in five, though small ones can be far off."}, "notes": ["The gradients are for atoms at rest. Vzz is the tensor's principal value of largest size. A coupling is the size of eQVzz/h, for the isotope's tabulated quadrupole moment Q (Stone, IAEA, INDC(NDS)-0833, 2021). A site's number counts its element's sites in the structure's order.", "Spin–orbit coupling is left out, which can move the gradients at and beside Pb and Te. In our tests it moved some heavy elements' by next to nothing, and Bi's in Bi₂Se₃ by over half.", "We haven't compared a gradient at Pb1 and Pb2 with measurement, so the known error doesn't cover it.", "The remaining notes are on the crystal's structure and ground state.", "The gap in r²SCAN is typically 20 to 30% too narrow, by our tests."], "caution": "Some of these results are doubtful; see the notes after them.", "values": {"sites": {"Pb1": {"Vzz_1e21_V_per_m2": -16.3, "asymmetry": 0.86}, "Pb2": {"Vzz_1e21_V_per_m2": 23.8, "asymmetry": 0.54}, "Cr": {"Vzz_1e21_V_per_m2": 0.94, "asymmetry": 0.48, "isotope": "53Cr", "quadrupole_coupling_size_MHz": 3.42, "highest_NQR_line_MHz": 1.78}, "Te": {"Vzz_1e21_V_per_m2": -48.5, "asymmetry": 0.1}, "O1": {"Vzz_1e21_V_per_m2": 10.0, "asymmetry": 0.29, "Vzz_axis": "towards a neighbouring Te", "isotope": "17O", "quadrupole_coupling_size_MHz": 6.21, "highest_NQR_line_MHz": 1.83}, "O2": {"Vzz_1e21_V_per_m2": 9.77, "asymmetry": 0.4, "Vzz_axis": "towards a neighbouring Te", "isotope": "17O", "quadrupole_coupling_size_MHz": 6.05, "highest_NQR_line_MHz": 1.76}, "O3": {"Vzz_1e21_V_per_m2": 8.55, "asymmetry": 0.63, "Vzz_axis": "towards a neighbouring Te", "isotope": "17O", "quadrupole_coupling_size_MHz": 5.3, "highest_NQR_line_MHz": 1.49}, "O4": {"Vzz_1e21_V_per_m2": 2.87, "asymmetry": 0.57, "Vzz_axis": "towards a neighbouring Cr", "isotope": "17O", "quadrupole_coupling_size_MHz": 1.77, "highest_NQR_line_MHz": 0.504}, "O5": {"Vzz_1e21_V_per_m2": 3.79, "asymmetry": 0.57, "Vzz_axis": "towards a neighbouring Cr", "isotope": "17O", "quadrupole_coupling_size_MHz": 2.35, "highest_NQR_line_MHz": 0.666}, "O6": {"Vzz_1e21_V_per_m2": 2.57, "asymmetry": 0.11, "Vzz_axis": "towards a neighbouring Cr", "isotope": "17O", "quadrupole_coupling_size_MHz": 1.59, "highest_NQR_line_MHz": 0.476}, "O7": {"Vzz_1e21_V_per_m2": 3.49, "asymmetry": 0.08, "Vzz_axis": "towards a neighbouring Cr", "isotope": "17O", "quadrupole_coupling_size_MHz": 2.16, "highest_NQR_line_MHz": 0.648}}}, "structure": {"cell": {"a": 7.621, "b": 10.645, "c": 9.62, "beta": 112.6}, "sites": [["Pb", "4e", 0.1421, 0.1548, 0.4949], ["Pb", "4e", 0.2101, 0.5419, 0.4346], ["Cr", "4e", 0.4774, 0.6216, 0.2024], ["Te", "4e", 0.2025, 0.638, 0.8077], ["O", "4e", 0.0426, 0.5426, 0.8761], ["O", "4e", 0.0619, 0.7113, 0.2848], ["O", "4e", 0.0619, 0.5858, 0.6059], ["O", "4e", 0.3221, 0.7215, 0.0886], ["O", "4e", 0.3419, 0.1016, 0.3491], ["O", "4e", 0.4505, 0.1735, 0.1247], ["O", "4e", 0.3768, 0.016, 0.6964]], "relaxed_in": "r²SCAN", "starting_structure": "a calculated one from the Materials Cloud three-dimensional crystals database, as copied in the data set Massive Atomic Diversity"}, "ground_state": {"method": "r²SCAN", "program": "dft", "energy_above_hull_meV_per_atom": 0, "magnetic_order": "none"}, "notes_on_the_results": {"notes": ["By Löwdin's projections, O1's p orbital along the axis of Vzz holds 1.48 electrons, and the two across it 1.76 each on average; O2's p orbital along the axis of Vzz holds 1.48 electrons, and the two across it 1.76 each on average; O3's p orbital along the axis of Vzz holds 1.50 electrons, and the two across it 1.75 each on average. These counts move charge from anions to cations, so they compare only between sites with like neighbours, and to about 0.03 electron. In our tests such counts followed large changes of a gradient, but not always those of about 10%.", "Where the asymmetry is near 1, Vzz's sign and axis say little.", "The remaining notes are on the crystal's structure and ground state.", "The crystal's relaxation moved far from the starting structure."]}, "run_times": {"this_property": ["r²SCAN single point with electric field gradients (44 atoms, 60 k-points): 37 s on 16 vCPUs (AMD EPYC).", "r²SCAN single point (44 atoms, 60 k-points): 45 s on 16 vCPUs (AMD EPYC).", "Together these used 22 vCPU-minutes."]}}